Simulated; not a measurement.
{"formula": "CdPd(CN)6", "space_group": "Fm-3m", "property": "effective masses", "method": {"name": "r²SCAN without spin–orbit coupling or phonons, as the bare bands' conductivity masses, averaged over each edge's carriers at 300 K", "program": "The DFT code and BoltzTraP2 26.3.1"}, "notes": ["The distance to the next band is the least at one k-point, among the states within 0.1 eV of the edge.", "The remaining notes are on the crystal's structure and ground state.", "The gap in r²SCAN is typically 20 to 30% too narrow, by our tests."], "caution": "Some of these results are doubtful; see the notes after them.", "values": {"electron_mass_mₑ": 3.2, "electron_density_of_states_mass_mₑ": 5.3, "effective_density_of_conduction_states_at_300_K_per_cm3": 3.1e+20, "conduction_bottom_at": "X", "distance_to_the_next_conduction_band_eV": 0.11, "hole_mass_mₑ": 1.3, "hole_density_of_states_mass_mₑ": 9.5, "effective_density_of_valence_states_at_300_K_per_cm3": 7.3e+20, "valence_top_at": "L", "distance_to_the_next_valence_band_eV": 0.0}, "structure": {"cell": {"a": 10.968}, "sites": [["Cd", "4a", 0, 0, 0], ["Pd", "4b", 0.5, 0.5, 0.5], ["C", "24e", 0.3173, 0, 0], ["N", "24e", 0.2123, 0, 0]], "relaxed_in": "r²SCAN", "starting_structure": "a calculated one from the Materials Project"}, "ground_state": {"method": "r²SCAN", "program": "dft", "energy_above_hull_meV_per_atom": 529, "magnetic_order": "none"}, "notes_on_the_results": {"notes": ["Two bands meet at the valence top, to within 5 meV."], "on_the_method": {"known_error": "We have no test on bands as narrow as its electrons', whose masses depend strongly on the functional, and whose real carriers often hop as small polarons, while in our tests the holes' masses of nine semiconductors were 13% off HSE06's."}}, "run_times": {"this_property": ["r²SCAN single point with band energies, 2 runs (14 atoms, 3×3×3 k-mesh): 3 s (bands at 1 k-point) and 4 s (bands at 16 k-points) on 4 vCPUs (AMD EPYC).", "r²SCAN single point with band energies, 5 runs (14 atoms, 3×3×3 k-mesh): from 8 s (bands at 92 k-points) to 14 s (bands at 320 k-points) on 16 vCPUs (Intel Xeon), summing to 57 s.", "BoltzTraP2, band interpolation and Boltzmann transport (14 atoms, 5 bands, 406 irreducible k-points): 8 s on 4 vCPUs (AMD EPYC).", "Together these used 16 vCPU-minutes."]}}